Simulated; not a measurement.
{"formula": "LuAgSn", "space_group": "P-62m", "property": "phonon-limited electrical resistivity", "method": {"name": "Harmonic phonons and their coupling to the electrons by linear response in r²SCAN, without spin–orbit coupling, and then the Boltzmann equation, whose result our own script scales to the converged plasma energy", "program": "dft", "known_error": "In our tests it gave 0.35 to 1.6 times the measured resistivities of 37 compounds, and typically 0.85 times."}, "notes": ["The mesh of phonons stands for a supercell 13 Å wide. The electrons' smearing of 0.4 eV, with which the phonons were calculated, can hide a weak charge-density wave. For the sums over the Fermi surface, the phonons and their coupling were interpolated onto a much denser mesh.", "The resistivity that is given without an axis is the inverse of the conductivity's mean over directions, the mean free path is a mean too, and the plasma energy a root mean square.", "In our tests on 20 superconductors, λ in r²SCAN was typically 1.5 times the value inferred from experiment.", "The remaining notes are on the crystal's structure and ground state.", "A real form can lie above another if it is made at high pressure or temperature. DFT can also misrank two forms, as r²SCAN puts rutile above anatase, and hcp Co above bcc."], "caution": "Some of these results are doubtful; see the notes after them.", "values": {"resistivity_300K_microohm_cm": 46, "resistivity_by_axis_300K_microohm_cm": {"a": 68, "c": 27}, "resistivity_rise_300K_percent_per_K": 0.35, "resistivity_77K_microohm_cm": 9.4, "resistivity_of_8nm_wire_along_best_of_three_axes_300K_microohm_cm": 54, "current_weighted_mean_free_path_300K_nm": 16, "drude_lifetime_300K_fs": 31, "electronic_thermal_conductivity_by_wiedemann_franz_300K_W_per_m_K": 16, "plasma_energy_eV": 1.9, "plasma_energy_by_axis_eV": {"a": 1.6, "c": 2.4}, "root_mean_square_fermi_speed_1e6_m_per_s": 0.49, "states_of_both_spins_at_fermi_level_per_eV_per_atom": 0.12, "electron_phonon_coupling_lambda": 0.12, "transport_electron_phonon_coupling": 0.13, "phonon_energy_below_which_half_of_the_transport_coupling_lies_meV": 9.7, "phonon_energy_below_which_half_of_the_resistivity_at_77K_lies_meV": 9.0}, "structure": {"cell": {"a": 7.272, "c": 4.426}, "sites": [["Lu", "3f", 0.4312, 0, 0], ["Ag", "3g", 0.7535, 0, 0.5], ["Sn", "1a", 0, 0, 0], ["Sn", "2d", "1/3", "2/3", 0.5]], "relaxed_in": "r²SCAN", "starting_structure": "a calculated one from the Materials Project"}, "ground_state": {"method": "r²SCAN", "program": "dft", "energy_above_hull_meV_per_atom": 15, "magnetic_order": "none"}, "notes_on_the_results": {"notes": ["In μΩ cm, the resistivity is 1207 times the transport coupling, λ_tr, over the square of the plasma energy in eV, times 0.98 for how fully 300 K excites the phonons, and times 1.02 for the rest: the current favours the states that scatter least, and the bands change within kT of the Fermi level. The rise with temperature and the value at 77 K are by Ziman's formula, which at 77 K lay 10 to 80% above the full Boltzmann equation in our tests.", "The wire is a square one along c, the best of three directions at right angles, whose walls scatter every electron diffusely. Wires in other directions may differ: in our two tests on cubic metals, they gave up to 7% more in NiAl, and about twice as much in ReO₃.", "The mean free path isn't scaled to the converged plasma energy, and its convergence with the mesh for the Fermi surface wasn't checked. With an eighth of the points on the mesh for the Fermi surface, the resistivity comes out 3% lower, and changes by up to 4% along single directions, and the wire's differs by 1%. The full mesh's density of states is within 3% of the converged one. The phonons' own mesh wasn't refined. At q = (0, 0, 0.5) and q = (0.5, 0, 0.5) in the reciprocal axes of the cell that is given, where a distortion would double the primitive cell, the phonons are merely interpolated, so an instability there could be missed.", "The remaining notes are on the crystal's structure and ground state.", "The crystal lies 15 meV per atom above another structure of this formula, one from the Materials Project in space group P6_3mc."]}, "run_times": {"this_property": ["r²SCAN single point, 2 runs (9 atoms): 10 s (80 k-points) and 25 s (539 k-points) on 4 vCPUs (Intel Xeon 6975P-C).", "r²SCAN relaxation (9 atoms, 225 k-points, 3 steps): 19 s on 4 vCPUs (Intel Xeon 6975P-C).", "r²SCAN DFPT electron–phonon coupling with its ground state, Boltzmann resistivity and Eliashberg equations (9 atoms, 324 k-points, 12-point q-mesh, 2,592-point fine k- and q-mesh): 17 min on 60 vCPUs (AMD EPYC).", "Together these used 17 vCPU-hours."]}}